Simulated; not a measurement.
{"material": "IrSi on GaN(10-10)", "family": "contacts to nitride semiconductors", "design": {"semiconductor": "GaN", "face": "(10-10)", "contact": "IrSi"}, "name": "IrSi on GaN(10-10)", "semiconductor": "GaN", "semiconductor_face": "(10-10)", "contact": "IrSi", "contact_structure": "MnP type", "contact_space_group": "Pnma", "spin": "none, so any magnetic order is left out", "terminating_element": null, "segregated_element": null, "method": "Periodic cells of alternating semiconductor and contact, each with two interfaces and its own orientation of the contact, which takes the strain. The learned potential PET-MAD chose each cell's endings and arrangement. Our DFT code then relaxed all but the semiconductor's middle in r²SCAN (PAW, 480 eV). A barrier joins r²SCAN's Fermi level to the bulk's HSE06 band edges through the electrostatic potential in that middle, with spin–orbit coupling in the valence edge. It and the interface energy are means of the cell's two interfaces. The interface energy is against the bulk semiconductor and the strained contact, whose strain energy is the learned potential's, at the chemical potentials given, which are in the middle of any range that is left free, and against the pure element for any added atoms. That with no reservoir has each cell at the potentials that favour it least, of those that the two crystals allow. A relaxation has settled once its forces are under 0.12 eV/Å and the next step promises under 0.03 eV, or once they are under 0.35 eV/Å and two steps have gained under 0.03 eV.", "check_against_measurements": {"summary": "This method failed its comparison with measurements on such contacts. Against published electron barriers of 13 contacts on GaN and AlN, it was 1.16 eV off (root mean square), though studies of n-type and p-type layers differ by more than that among themselves. Within one study, the difference between two contacts was 1.00 eV off, which is worse than the 0.42 eV of predicting none. AlGaN₂, BN, most compounds and interface energies are unchecked. That comparison came before the search was made to favour stoichiometric faces, and a rerun of most of its cases was still worse than predicting none. The calculated gaps of GaN and AlN are 3.15 and 5.61 eV, against a measured 3.43 (Liu et al., MRS Proceedings) and 6.02 (Physical Review B 82, 075208, 2010). So these values are this method's, and aren't known to be a real contact's.", "properties": {}}, "notes": ["with one cell, the barrier is that of the arrangement found, and another search could give a different one", "every interface is clean and at 0 K; the search lets the outer 3 to 4 Å of each crystal mix, which for a reactive metal can take up most or all of the contact, as that may be only 11 Å thick", "the search is short and can miss the lowest arrangement, and the barriers have no image lowering or band bending", "the k-mesh is shifted to leave out the zone's centre, so states at a band's very edge aren't sampled; a negative barrier means that the Fermi level lies in the band, and its size is rough", "VASP supplied the band edges' small steps from the k-mesh to the true extrema, and the spin–orbit shift", "in choosing the cells, any more or less N than a stoichiometric face has was priced at whichever end of the semiconductor's range of chemical potentials favours it least"], "caution": "Some of these results are doubtful; see the notes after them.", "electron_barrier_eV": 0.92, "hole_barrier_eV": 2.23, "hse06_band_gap_eV": 3.15, "interface_energy_J_per_m2": 1.55, "interface_energy_with_no_reservoir_J_per_m2": 2.08, "values_are": "means over the cells", "cells_without_a_result": 0, "barrier_standard_error_eV": 0.27, "barrier_standard_error_is": "from the 0.27 eV by which such a contact's cells usually scatter", "chemical_potentials_against_the_elements_eV": {"Ga": -0.65, "N": -0.65, "Ir": -0.73, "Si": -0.73}, "cells": [{"contact_face": "(100)", "contact_strains_percent": [6.4, 1.8], "area_angstrom2": 66.2, "formula": "Ga64Ir30N64Si36", "electron_barrier_eV": 0.92, "hole_barrier_eV": 2.23, "interface_energy_J_per_m2": 1.55, "k_mesh": [4, 4, 1], "largest_force_eV_per_angstrom": 0.149, "relaxation_settled": false, "thickest_mixed_layer_angstrom": 0.0, "contact_atoms": 66, "contact_atoms_over_3.6_angstrom_from_the_semiconductors": 44, "structure_from_the_learned_potential": {"lattice_angstrom": [[6.377, 0.0, 0.0], [0.0, 10.388, 0.0], [2.481, -2.587, 37.301]], "species": ["Si", "Si", "Si", "Ir", "Ir", "Ir", "Ir", "Ir", "Ir", "Si", "Si", "Si", "Si", "Si", "Si", "N", "Ga", "N", "Ga", "Ga", "Ga", "N", "N", "N", "N", "Ga", "Ga", "N", "Ga", "N", "Ga", "Ga", "N", "N", "Ga", "Ga", "N", "N", "Ga", "N", "N", "N", "N", "Ga", "Ga", "Ga", "Ga", "Ga", "N", "Ga", "N", "Ga", "N", "Ga", "N", "Ga", "N", "Ga", "N", "Ga", "N", "Ga", "N", "Ga", "N", "Ga", "N", "Ga", "N", "Ga", "N", "Ga", "N", "Ga", "N", "Ga", "N", "Ga", "N", "Ga", "N", "Ga", "N", "Ga", "N", "Ga", "N", "Ga", "N", "Ga", "N", "Ga", "N", "Ga", "N", "Ga", "N", "Ga", "N", "Ga", "N", "Ga", "N", "Ga", "N", "Ga", "N", "Ga", "N", "Ga", "N", "Ga", "Ga", "Ga", "Ga", "N", "N", "N", "N", "Ga", "N", "N", "Ga", "Ga", "N", "N", "Ga", "Ga", "N", "Ga", "N", "Ga", "Ga", "N", "N", "N", "N", "Ga", "Ga", "Ga", "N", "Ga", "N", "Si", "Si", "Si", "Si", "Si", "Si", "Ir", "Ir", "Ir", "Ir", "Ir", "Ir", "Si", "Si", "Si", "Si", "Si", "Si", "Ir", "Ir", "Ir", "Ir", "Ir", "Ir", "Si", "Si", "Si", "Si", "Si", "Si", "Ir", "Ir", "Ir", "Ir", "Ir", "Ir", "Si", "Si", "Si", "Si", "Si", "Si", "Ir", "Ir", "Ir", "Ir", "Ir", "Ir", "Si", "Si", "Si"], "cartesian_positions_angstrom": [[2.356, 8.988, -14.345], [2.664, 5.326, -14.327], [2.327, 1.851, -14.333], [3.838, 3.389, -13.359], [3.694, 7.355, -13.228], [0.082, 8.842, -13.268], [0.114, 1.978, -13.253], [3.921, 0.243, -13.062], [0.914, 5.757, -12.735], [4.896, 5.386, -12.498], [1.504, 0.271, -12.434], [1.627, 3.464, -12.13], [1.661, 7.774, -11.849], [4.798, 8.602, -11.722], [4.868, 2.362, -11.652], [1.634, 3.298, -10.27], [1.514, 5.326, -10.252], [1.642, 8.321, -10.137], [4.771, 5.157, -10.136], [1.579, 10.356, -10.122], [4.699, 0.158, -10.105], [4.822, 3.091, -10.059], [4.8, 8.524, -10.002], [3.157, 5.803, -9.24], [6.369, 0.628, -9.206], [0.104, 2.585, -9.206], [3.131, 2.607, -9.205], [6.338, 5.82, -9.164], [0.016, 7.76, -9.16], [3.113, 0.649, -9.143], [3.214, 7.742, -9.154], [3.17, 5.187, -7.366], [0.029, 3.228, -7.381], [3.178, 3.236, -7.381], [6.368, 10.382, -7.343], [0.001, 5.183, -7.336], [0.012, 8.427, -7.356], [3.19, 8.419, -7.352], [3.176, 10.378, -7.318], [4.77, 5.823, -6.45], [4.777, 0.638, -6.442], [1.592, 5.832, -6.438], [1.581, 0.635, -6.43], [4.788, 2.595, -6.459], [4.789, 7.78, -6.424], [1.598, 7.784, -6.417], [1.6, 2.59, -6.42], [4.783, 0.004, -4.588], [4.784, 8.434, -4.606], [4.78, 5.192, -4.594], [4.784, 3.234, -4.623], [1.592, -0.0, -4.582], [1.595, 8.433, -4.6], [1.596, 5.195, -4.587], [1.595, 3.24, -4.603], [3.188, 7.792, -3.682], [3.188, 5.836, -3.682], [3.188, 2.599, -3.682], [3.188, 0.642, -3.682], [6.377, 7.792, -3.682], [6.377, 5.836, -3.682], [6.377, 2.599, -3.682], [6.377, 0.642, -3.682], [6.377, 0.002, -1.841], [6.377, 8.433, -1.841], [6.377, 5.196, -1.841], [6.377, 3.239, -1.841], [3.188, 0.002, -1.841], [3.188, 8.433, -1.841], [3.188, 5.196, -1.841], [3.188, 3.239, -1.841], [4.783, 7.792, -0.92], [4.783, 5.836, -0.92], [4.783, 2.599, -0.92], [4.783, 0.642, -0.92], [1.594, 7.792, -0.92], [1.594, 5.836, -0.92], [1.594, 2.599, -0.92], [1.594, 0.642, -0.92], [1.594, 0.002, 0.92], [1.594, 8.433, 0.92], [1.594, 5.196, 0.92], [1.594, 3.239, 0.92], [4.783, 0.002, 0.92], [4.783, 8.433, 0.92], [4.783, 5.196, 0.92], [4.783, 3.239, 0.92], [6.377, 7.792, 1.841], [6.377, 5.836, 1.841], [6.377, 2.599, 1.841], [6.377, 0.642, 1.841], [3.188, 7.792, 1.841], [3.188, 5.836, 1.841], [3.188, 2.599, 1.841], [3.188, 0.642, 1.841], [3.188, 0.002, 3.682], [3.188, 8.433, 3.682], [3.188, 5.196, 3.682], [3.188, 3.239, 3.682], [6.377, 0.002, 3.682], [6.377, 8.433, 3.682], [6.377, 5.196, 3.682], [6.377, 3.239, 3.682], [1.598, 7.791, 4.594], [1.592, 5.833, 4.622], [1.594, 2.603, 4.589], [1.592, 0.645, 4.606], [4.782, 7.794, 4.588], [4.78, 5.839, 4.602], [4.786, 2.598, 4.582], [4.781, 0.644, 4.599], [4.777, 5.194, 6.42], [4.78, 10.387, 6.417], [1.589, 10.384, 6.425], [1.589, 5.198, 6.459], [4.796, 3.239, 6.429], [4.785, 8.436, 6.437], [1.6, 3.242, 6.441], [1.607, 8.427, 6.449], [3.202, 2.596, 7.317], [3.187, 0.637, 7.352], [6.364, 0.645, 7.357], [6.377, 7.789, 7.336], [0.009, 2.6, 7.342], [3.199, 5.842, 7.38], [6.348, 5.834, 7.38], [3.208, 7.793, 7.365], [3.164, 10.353, 9.155], [3.265, 3.258, 9.143], [6.36, 10.37, 9.163], [0.04, 8.429, 9.163], [3.245, 5.217, 9.204], [6.271, 5.195, 9.205], [0.007, 3.238, 9.203], [3.222, 8.413, 9.238], [1.578, 0.749, 10.002], [1.554, 5.704, 10.059], [1.677, 2.769, 10.1], [1.609, 7.768, 10.131], [4.8, 2.58, 10.12], [4.734, 0.543, 10.142], [4.865, 7.933, 10.249], [4.741, 5.906, 10.27], [1.51, 4.962, 11.647], [1.581, 0.822, 11.723], [4.717, 10.375, 11.853], [4.748, 6.068, 12.13], [4.881, 2.877, 12.432], [1.482, 7.982, 12.493], [5.466, 8.356, 12.73], [2.466, 2.832, 13.082], [6.265, 4.587, 13.251], [6.294, 1.059, 13.265], [2.678, 9.956, 13.228], [2.539, 5.988, 13.358], [4.056, 4.454, 14.333], [3.719, 7.93, 14.324], [4.028, 1.2, 14.349], [0.784, 9.774, 14.96], [0.832, 2.811, 14.981], [0.748, 6.212, 15.027], [5.779, 1.119, 15.98], [5.776, 4.46, 16.002], [5.812, 8.023, 15.727], [3.107, 9.75, 15.939], [3.111, 2.82, 15.98], [3.127, 6.196, 16.019], [1.695, 1.075, 16.953], [1.675, 4.522, 16.995], [1.727, 7.982, 16.9], [4.885, 9.736, 17.62], [4.902, 2.794, 17.729], [4.89, 6.247, 17.661], [6.296, 1.04, 18.633], [6.284, 4.545, 18.682], [6.252, 7.998, 18.548], [2.577, 9.737, 18.619], [2.609, 2.806, 18.757], [2.564, 6.238, 18.667], [3.972, 1.051, 19.638], [3.979, 4.544, 19.682], [3.965, 7.988, 19.575], [0.815, 9.719, 20.306], [0.757, 2.79, 20.398], [0.796, 6.271, 20.348], [5.739, 0.999, 21.278], [5.763, 4.56, 21.363], [5.759, 8.017, 21.326], [3.093, 9.657, 21.298], [3.056, 2.83, 21.576], [3.095, 6.316, 21.319], [1.739, 1.019, 22.275], [1.708, 4.584, 22.339], [1.657, 8.006, 22.321]]}, "structure_relaxed_in_r2scan": {"lattice_angstrom": [[6.377, 0.0, 0.0], [0.0, 10.388, 0.0], [2.517, -2.562, 37.359]], "species": ["Si", "Si", "Si", "Ir", "Ir", "Ir", "Ir", "Ir", "Ir", "Si", "Si", "Si", "Si", "Si", "Si", "N", "Ga", "N", "Ga", "Ga", "Ga", "N", "N", "N", "N", "Ga", "Ga", "N", "Ga", "N", "Ga", "Ga", "N", "N", "Ga", "Ga", "N", "N", "Ga", "N", "N", "N", "N", "Ga", "Ga", "Ga", "Ga", "Ga", "N", "Ga", "N", "Ga", "N", "Ga", "N", "Ga", "N", "Ga", "N", "Ga", "N", "Ga", "N", "Ga", "N", "Ga", "N", "Ga", "N", "Ga", "N", "Ga", "N", "Ga", "N", "Ga", "N", "Ga", "N", "Ga", "N", "Ga", "N", "Ga", "N", "Ga", "N", "Ga", "N", "Ga", "N", "Ga", "N", "Ga", "N", "Ga", "N", "Ga", "N", "Ga", "N", "Ga", "N", "Ga", "N", "Ga", "N", "Ga", "N", "Ga", "N", "Ga", "Ga", "Ga", "Ga", "N", "N", "N", "N", "Ga", "N", "N", "Ga", "Ga", "N", "N", "Ga", "Ga", "N", "Ga", "N", "Ga", "Ga", "N", "N", "N", "N", "Ga", "Ga", "Ga", "N", "Ga", "N", "Si", "Si", "Si", "Si", "Si", "Si", "Ir", "Ir", "Ir", "Ir", "Ir", "Ir", "Si", "Si", "Si", "Si", "Si", "Si", "Ir", "Ir", "Ir", "Ir", "Ir", "Ir", "Si", "Si", "Si", "Si", "Si", "Si", "Ir", "Ir", "Ir", "Ir", "Ir", "Ir", "Si", "Si", "Si", "Si", "Si", "Si", "Ir", "Ir", "Ir", "Ir", "Ir", "Ir", "Si", "Si", "Si"], "cartesian_positions_angstrom": [[2.436, 9.099, -14.316], [2.525, 5.573, -14.744], [2.42, 2.08, -14.318], [3.72, 3.924, -13.361], [3.702, 7.232, -13.339], [0.202, 8.985, -13.269], [0.178, 2.152, -13.231], [4.021, 0.416, -12.844], [1.175, 5.647, -12.702], [5.197, 5.603, -12.371], [1.553, 0.408, -12.418], [1.613, 3.459, -11.962], [1.639, 7.764, -11.867], [4.754, 8.642, -11.851], [4.752, 2.542, -11.781], [1.626, 3.313, -10.173], [1.558, 5.355, -10.178], [1.648, 8.34, -10.159], [4.8, 5.211, -10.118], [1.567, 10.387, -10.131], [4.676, 0.182, -10.193], [4.786, 3.132, -10.1], [4.794, 8.528, -10.093], [3.194, 5.838, -9.193], [6.332, 0.645, -9.224], [0.05, 2.592, -9.223], [3.15, 2.607, -9.183], [6.378, 5.858, -9.118], [0.0, 7.796, -9.204], [3.119, 0.659, -9.141], [3.233, 7.778, -9.187], [3.183, 5.203, -7.356], [0.015, 3.236, -7.378], [3.183, 3.249, -7.358], [6.355, 10.399, -7.374], [0.013, 5.195, -7.328], [0.009, 8.446, -7.372], [3.195, 8.433, -7.359], [3.178, 10.388, -7.336], [4.782, 5.838, -6.432], [4.775, 0.648, -6.433], [1.603, 5.843, -6.417], [1.574, 0.642, -6.436], [4.788, 2.602, -6.454], [4.792, 7.792, -6.44], [1.597, 7.794, -6.44], [1.594, 2.596, -6.433], [4.784, 0.005, -4.599], [4.785, 8.436, -4.601], [4.781, 5.196, -4.598], [4.784, 3.239, -4.607], [1.59, 0.003, -4.6], [1.594, 8.436, -4.599], [1.596, 5.196, -4.591], [1.594, 3.24, -4.596], [3.188, 7.792, -3.682], [3.188, 5.836, -3.682], [3.188, 2.599, -3.682], [3.188, 0.642, -3.682], [6.377, 7.792, -3.682], [6.377, 5.836, -3.682], [6.377, 2.599, -3.682], [6.377, 0.642, -3.682], [6.377, 0.002, -1.841], [6.377, 8.433, -1.841], [6.377, 5.196, -1.841], [6.377, 3.239, -1.841], [3.188, 0.002, -1.841], [3.188, 8.433, -1.841], [3.188, 5.196, -1.841], [3.188, 3.239, -1.841], [4.783, 7.792, -0.92], [4.783, 5.836, -0.92], [4.783, 2.599, -0.92], [4.783, 0.642, -0.92], [1.594, 7.792, -0.92], [1.594, 5.836, -0.92], [1.594, 2.599, -0.92], [1.594, 0.642, -0.92], [1.594, 0.002, 0.92], [1.594, 8.433, 0.92], [1.594, 5.196, 0.92], [1.594, 3.239, 0.92], [4.783, 0.002, 0.92], [4.783, 8.433, 0.92], [4.783, 5.196, 0.92], [4.783, 3.239, 0.92], [6.377, 7.792, 1.841], [6.377, 5.836, 1.841], [6.377, 2.599, 1.841], [6.377, 0.642, 1.841], [3.188, 7.792, 1.841], [3.188, 5.836, 1.841], [3.188, 2.599, 1.841], [3.188, 0.642, 1.841], [3.188, 0.002, 3.682], [3.188, 8.433, 3.682], [3.188, 5.196, 3.682], [3.188, 3.239, 3.682], [6.377, 0.002, 3.682], [6.377, 8.433, 3.682], [6.377, 5.196, 3.682], [6.377, 3.239, 3.682], [1.596, 7.792, 4.598], [1.592, 5.835, 4.606], [1.593, 2.602, 4.599], [1.592, 0.645, 4.602], [4.78, 7.793, 4.592], [4.783, 5.836, 4.597], [4.787, 2.6, 4.6], [4.782, 0.645, 4.599], [4.782, 5.194, 6.435], [4.778, 10.393, 6.44], [1.584, 10.39, 6.441], [1.59, 5.2, 6.453], [4.802, 3.24, 6.435], [4.772, 8.441, 6.417], [1.601, 3.245, 6.434], [1.594, 8.436, 6.431], [3.199, 2.601, 7.337], [3.181, 0.645, 7.359], [6.365, 0.658, 7.369], [6.363, 7.794, 7.328], [0.021, 2.611, 7.375], [3.194, 5.847, 7.36], [6.362, 5.834, 7.377], [3.192, 7.801, 7.358], [3.14, 10.38, 9.188], [3.257, 3.262, 9.141], [6.373, 10.398, 9.201], [-0.004, 8.459, 9.117], [3.228, 5.211, 9.186], [6.327, 5.194, 9.225], [0.046, 3.248, 9.224], [3.179, 8.44, 9.194], [1.578, 0.742, 10.088], [1.591, 5.732, 10.104], [1.702, 2.786, 10.193], [1.574, 7.811, 10.119], [4.811, 2.603, 10.13], [4.727, 0.556, 10.158], [4.816, 7.959, 10.178], [4.755, 5.915, 10.177], [1.632, 5.148, 11.789], [1.614, 0.856, 11.844], [4.735, 10.372, 11.869], [4.762, 6.065, 11.963], [4.821, 3.018, 12.416], [1.177, 8.211, 12.375], [5.198, 8.252, 12.703], [2.351, 3.012, 12.834], [6.197, 4.758, 13.233], [6.17, 1.208, 13.266], [2.672, 9.847, 13.336], [2.654, 6.535, 13.363], [3.962, 4.703, 14.327], [3.848, 8.195, 14.746], [3.94, 1.333, 14.313], [0.858, 9.999, 15.077], [0.826, 3.0, 14.955], [0.865, 6.415, 15.07], [5.778, 1.326, 15.958], [5.801, 4.689, 15.942], [5.945, 8.202, 15.828], [3.191, 10.112, 16.029], [3.116, 3.007, 15.906], [3.211, 6.292, 16.047], [1.653, 1.329, 17.018], [1.658, 4.698, 17.011], [1.852, 8.203, 16.938], [4.944, 9.97, 17.754], [4.821, 3.013, 17.707], [4.954, 6.453, 17.76], [6.287, 1.365, 18.661], [6.286, 4.661, 18.657], [6.352, 8.218, 18.617], [2.607, 9.856, 18.702], [2.54, 3.024, 18.744], [2.607, 6.562, 18.7], [3.94, 1.258, 19.601], [3.95, 4.778, 19.605], [4.073, 8.21, 19.657], [0.861, 9.897, 20.352], [0.666, 3.015, 20.428], [0.866, 6.529, 20.348], [5.688, 1.108, 21.315], [5.703, 4.924, 21.328], [5.782, 8.211, 21.456], [3.099, 9.891, 21.418], [2.95, 3.02, 21.53], [3.118, 6.532, 21.401], [1.657, 1.228, 22.289], [1.661, 4.812, 22.287], [1.694, 8.203, 22.408]]}}], "notes_on_the_results": {"notes": ["the relaxation of cell 1 stopped before it had settled, so those values aren't a fully relaxed interface's", "the search could add or remove atoms at the chemical potentials given, as if from a reservoir, and the interface energy includes what that gained; had the two crystals been their only source, with pure elements left over, the same cells would give 2.08 J/m², or less if those elements reacted in turn", "the learned potential has this contact's own cell up to 5% from r²SCAN's, so its choice of cells, and the strain energy that the interface energy rests on, are less sure"]}, "run_times": ["structure search with the learned potential PET-MAD, 3 runs (99 to 194 atoms): 456 to 1,072 s each on 16 vCPUs (AMD EPYC, Intel Xeon).", "r²SCAN relaxation in our DFT code (194 atoms): 789 s on 16 vCPUs (AMD EPYC).", "r²SCAN single point in our DFT code (194 atoms): 2,133 s on 16 vCPUs (Intel Xeon)."]}